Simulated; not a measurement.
{"what": "Decomposition of MoF6 in the gas", "formula": "MoF6", "about": "The first step by which one uncharged molecule falls into two, in the gas, which competes with atomic layer deposition. Routes of several steps, chains of radicals, reactions between molecules and those on surfaces weren't searched, and any of them can be far faster. The molecule is a precursor, a co-reactant or a possible by-product of a cycle that deposits a conductor, and may never have been made. Formulas show which atoms are joined, and no multiple bonds.", "method": {"program": "The DFT code, in Gaussian basis sets, with all electrons and scalar relativity (X2C), but for the values that are marked as in plane waves.", "search": "The learned potential OrbMol-v2 searched each species' shapes, conformers and spins. It also ranked the breaking of every bond outside a ring, and the usual eliminations, in which an atom or group moves through a ring of up to six to another that then leaves. It sought the saddles of up to six with low products. DFT followed the loss of each ligand from a metal, and what the potential found likeliest of the rest. Retro-ene steps, those that break two bonds of a ring, and most within one alkyl group weren't searched.", "structures": "The lowest few forms of each low spin, and the saddles, were relaxed in PBE0-D3(BJ), which also gave the harmonic vibrations. That used x2c-TZVPPall on C and H, and the energies' basis on other atoms.", "energies": "Single points on those structures, each with a search for lower electronic states, in x2c-TZVPPall (quadruple zeta from K on) with added diffuse functions, and with no counterpoise correction. Open shells are unrestricted, and so is a singlet where that lowers it. Each species has the spin that is lowest in ωB97M-V, which is the main method, and a saddle has the molecule's. ωB97M(2) is a double hybrid, which can fail badly for a partly filled d shell.", "CCSD(T)": "On restricted Hartree–Fock orbitals, in x2c-TZVPPall, plus MP2's change on going to x2c-QZVPPall with added diffuse functions. Hf to Hg instead have cc-pwCVTZ-PP and cc-pwCVQZ-PP, with core potentials. The valence is correlated, with any shells just under it. It isn't extrapolated to a complete basis.", "plane_waves": "Four functionals that are used on metals' surfaces are shown for comparison, and enter no rate. They are PAW single points on the same structures and spins, with 10 Å or more between periodic images, and cutoffs centred on 510 or 570 eV. RPBE has no dispersion, and optB88-vdW is close kin to rev-vdW-DF2, so their agreement shows little.", "thermal_terms": "An ideal gas of rigid rotors with unscaled harmonic vibrations, in one conformer. The entropy of modes under about 100 cm⁻¹ is damped by Grimme's formula. All the methods share these terms, and the spin–orbit shift.", "charges_and_bond_orders": "Intrinsic charges come from the DFT code's own form of intrinsic atomic orbitals, and bond orders are Wiberg–Mayer indices in similar orbitals.", "rates": "A channel with a saddle has transition-state theory's rate, with no tunnelling. One without is a rough ceiling, as no path was calculated: the equilibrium constant, times the rate at which its products would rejoin at every collision of hard spheres 5 Å across. That ceiling and kT/h cap every channel. A barrier to rejoining, a change of spin or the need to line up can make the real rate lower by powers of ten. Each is then slowed to 100 Pa of N2 by Lindemann and Hinshelwood's formula, with strong collisions and harmonic states. They're forward rates alone, and an error of 10 kJ/mol changes one 8-fold at 300 °C. The shared entropies' error can be tenfold too, and isn't in the spread."}, "check_against_measurements": "On 30 measured transition metals' bond enthalpies (nearly all to F, Cl or methyl, and none of them to Zr or Hf), ωB97M-V is off by a mean of 18 kJ/mol (4.8%), and passes the marks that were set beforehand. Against 5 measured rates of silanes' and aluminium alkyls' eliminations at high pressure, the rates were off by a mean factor of 18.1 in ωB97M-V, 19.8 in PBE0-D3(BJ) and 86.0 in r²SCAN-D4. As free-energy barriers, in ωB97M-V, 8 differences between them of over 0.2 eV (0.68 on average) were 29% off, and 100% had the right sign. So ωB97M-V missed our pass mark (tenfold, with differences under 50% off and 85% right in sign). No transition metal's rate was checked, nor the slowing at low pressure.", "searched": {"starts_of_the_molecule": 20, "channels_ranked_by_the_learned_potential": 2, "saddles_sought": 0, "saddles_that_it_found": 0}, "channels": [{"reaction": "MoF6 → MoF5 + F", "how": "a ligand leaves the metal", "products_less_the_molecule": {"enthalpy_at_298_K_kJ_per_mol": {"ωB97M-V": 346.9, "PBE0-D3(BJ)": 352.1, "r²SCAN-D4": 406.8, "ωB97M(2)": 365.6, "CCSD(T)": 351.7}, "agreement": "They agree on its sign, and span 60 kJ/mol, or 17% of ωB97M-V's.", "the_same_in_plane_waves": {"rev-vdW-DF2": 444.2, "r²SCAN+rVV10": 413.4, "optB88-vdW": 437.2, "RPBE": 388.4}, "spin–orbit_shift_within_those_kJ_per_mol (self-consistent two-component PBE0's)": -2.9, "PBE0-D3(BJ)_entropy_at_298_K_and_1_bar_J_per_mol_K": 172}, "ceiling_on_the_forward_rate_at_300_°C": {"log10_per_s_in_100_Pa_of_N2": {"ωB97M-V": -12.8, "PBE0-D3(BJ)": -13.2, "r²SCAN-D4": -18.2, "ωB97M(2)": -14.5, "CCSD(T)": -13.2}, "in_ωB97M-V": {"at_high_pressure": {"log10_per_s": -12.7, "Arrhenius_energy_kJ_per_mol": 344, "log10_of_the_prefactor_per_s": 18.6}, "log10_of_the_share_of_10_Pa_of_this_reactant_that_this_step_alone_would_split_at_equilibrium": -9.3}}}], "these_channels_together": {"conditions": "10 Pa of the vapour in 100 Pa of N2. In ωB97M-V at 300 °C the fastest is MoF6 → MoF5 + F, which has only a ceiling. It's for single molecules, with no oligomer counted.", "fastest_of_them_at_300_°C": "the same in every method", "log10_of_the_ceiling_on_the_forward_rate_per_s": {"100 °C": {"ωB97M-V": -29.6, "PBE0-D3(BJ)": -30.3, "r²SCAN-D4": -38.0, "ωB97M(2)": -32.2, "CCSD(T)": -30.2}, "200 °C": {"ωB97M-V": -19.4, "PBE0-D3(BJ)": -20.0, "r²SCAN-D4": -26.0, "ωB97M(2)": -21.4, "CCSD(T)": -19.9}, "300 °C": {"ωB97M-V": -12.8, "PBE0-D3(BJ)": -13.2, "r²SCAN-D4": -18.2, "ωB97M(2)": -14.5, "CCSD(T)": -13.2}, "400 °C": {"ωB97M-V": -8.2, "PBE0-D3(BJ)": -8.6, "r²SCAN-D4": -12.8, "ωB97M(2)": -9.6, "CCSD(T)": -8.6}}, "spread_across_methods_in_powers_of_ten": {"100 °C": 8.4, "200 °C": 6.6, "300 °C": 5.4, "400 °C": 4.5}, "°C_at_which_the_ceiling_on_the_forward_rate_reaches_0.01_per_s": {"ωB97M-V": 640, "PBE0-D3(BJ)": 650, "r²SCAN-D4": 790, "ωB97M(2)": 685, "CCSD(T)": 650}, "°C_at_which_MoF6 → MoF5 + F_alone_would_split_1%_of_10_Pa_of_its_reactant_at_equilibrium": {"ωB97M-V": 800, "PBE0-D3(BJ)": "over 800", "r²SCAN-D4": "over 800", "ωB97M(2)": "over 800", "CCSD(T)": "over 800"}}, "species": [{"species": "MoF6", "spin_in_ωB97M-V": "singlet", "in_PBE0-D3(BJ)": {"ligands": [{"ligand": "F", "count": 6, "distances_Å": {"Mo–F": [1.817]}, "summed_bond_order": 0.83, "intrinsic_charge_e": -0.39}], "centre's_charge_e": {"intrinsic": 2.35, "Bader": 3.31}, "dipole_moment_D": 0.0, "highest_filled_level_eV": -12.72, "orbital_gap_eV": 7.16, "zero_point_energy_kJ_per_mol": 38.1, "entropy_at_298_K_J_per_mol_K": 349, "atoms_Å": "Mo 0.000 0.000 0.000; F -0.524 1.122 -1.329; F -0.661 1.157 1.235; F -1.609 -0.841 -0.073; F 0.659 -1.156 -1.237; F 0.526 -1.121 1.329; F 1.609 0.840 0.074"}}, {"species": "MoF5", "spin_in_ωB97M-V": "doublet", "spins_relaxed_in_DFT": ["doublet"], "in_PBE0-D3(BJ)": {"ligands": [{"ligand": "F", "count": 1, "distances_Å": {"Mo–F": [1.789]}, "summed_bond_order": 0.9, "intrinsic_charge_e": -0.38}, {"ligand": "F", "count": 2, "distances_Å": {"Mo–F": [1.863]}, "summed_bond_order": 0.75, "intrinsic_charge_e": -0.48}, {"ligand": "F", "count": 2, "distances_Å": {"Mo–F": [1.809]}, "summed_bond_order": 0.88, "intrinsic_charge_e": -0.41}], "centre's_charge_e": {"intrinsic": 2.16, "Bader": 2.9}, "atoms_Å": "Mo 0.000 0.000 0.000; F 1.632 0.148 0.717; F -0.722 1.066 1.347; F -1.184 -1.302 0.418; F -0.678 1.133 -1.237; F 0.667 -1.071 -1.371"}}, {"species": "F", "spin_in_ωB97M-V": "doublet"}], "relaxed_again_in_plane_waves": {"method": "From the same search, relaxed in rev-vdW-DF2 with the spin held, and with vibrations by finite differences. Its entropy is harmonic, at 1 bar, with softer modes raised to 50 cm⁻¹.", "species": [{"species": "MoF6", "in_rev-vdW-DF2": {"spin": "singlet", "entropy_at_298_K_J_per_mol_K": 354, "wavenumbers_cm⁻¹_(imaginary_as_negative)": "122 122 123 249 249 249 295 295 295 625 625 704 713 713 713"}}]}, "run_times": ["search over shapes, conformers and spins, with the learned potential OrbMol-v2, 2 runs (6 to 7 atoms): 22 to 24 s each on 4 vCPUs (AMD EPYC, Intel Xeon).", "rev-vdW-DF2 relaxations and vibrations in plane waves, in the DFT code (7 atoms): 663 s on 8 vCPUs (AMD EPYC).", "single points in four functionals in plane waves, in the DFT code, 4 runs (1 to 7 atoms): 52 to 103 s each on 8 vCPUs (AMD EPYC).", "PBE0-D3(BJ) relaxations and vibrations, in the DFT code, 3 runs (1 to 7 atoms): 5 to 1,277 s each on 4 vCPUs (AMD EPYC).", "single points in four functionals, with PBE0's charges and bond orders, in the DFT code, 3 runs (1 to 7 atoms): 7 to 102 s each on 4 vCPUs (AMD EPYC).", "survey of the ways to fall apart, with the learned potential OrbMol-v2 (7 atoms): 37 s on 4 vCPUs (AMD EPYC).", "PBE0 single points without and with spin–orbit coupling, in the DFT code, 3 runs (2 to 7 atoms): 4 to 49 s each on 4 vCPUs (AMD EPYC).", "CCSD(T) in a triple-zeta basis, and MP2 in a quadruple-zeta one, in the DFT code (7 atoms): 46 s on 16 vCPUs (AMD EPYC).", "CCSD(T) in a triple-zeta basis, and MP2 in a quadruple-zeta one, in the DFT code (6 atoms): 485 s on 8 vCPUs (AMD EPYC).", "CCSD(T) in a triple-zeta basis, and MP2 in a quadruple-zeta one, in the DFT code (1 atoms): 4 s on 4 vCPUs (AMD EPYC)."]}